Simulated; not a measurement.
{"formula": "La5Al2Bi", "space_group": "I4/mcm", "property": "a calculation that gave no result", "of": {"calculation": "magnetocrystalline anisotropy", "settings": {"functional": "r2SCAN", "self-consistent": false}}, "method": {"name": "magnetocrystalline anisotropy, for the crystal as relaxed in r²SCAN", "program": "dft"}, "notes": ["The remaining notes are on the crystal's structure and ground state.", "r²SCAN can give a metal moments that are too large, or that the real one lacks, and can choose the wrong order."], "structure": {"cell": {"a": 8.491, "c": 14.35}, "sites": [["La", "4c", 0, 0, 0], ["La", "16l", 0.1709, 0.6709, 0.1464], ["Al", "8h", 0.383, 0.883, 0], ["Bi", "4a", 0, 0, 0.25]], "relaxed_in": "r²SCAN", "starting_structure": "a calculated one from the Alexandria database"}, "ground_state": {"method": "r²SCAN", "program": "dft", "energy_above_hull_meV_per_atom": 23, "magnetic_order": "ferromagnetic"}, "notes_on_the_results": {"notes": ["The anisotropy is not settled, since the spins' response to spin–orbit coupling could not be solved."]}, "run_times": {"this_calculation": ["r²SCAN single point with force-theorem magnetic anisotropy, stopped by an error (16 atoms, 75 k-points, spin-polarised): 76 s on 16 vCPUs (AMD EPYC)."]}}